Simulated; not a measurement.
{"material": "amorphous C₅₃B₂₈Si₁₉ at 2.455 g/cm³", "nominal_atomic_percent": {"B": 28.0, "C": 53.0, "Si": 19.0}, "how_its_cells_were_made": "Learned potentials (NEPs) cooled 6 melts of about 100 atoms (starting temperature 3600 to 4200 K) at 7.9 to 36 K/ps, at the stated density. Of several coolings of each, the amorphous one of lowest energy was annealed by the learned potential PET-MAD. The amorphous ones were 1 from NEP89 and 5 from the NEP fitted to PBEsol. VASP, in r²SCAN+rVV10 without spin, then relaxed each glass's atoms at 0 K. Springs hindered gas molecules from forming while it was hot. The density is an input. So fast a quench leaves far more dangling bonds than a real film has, and the composition may really crystallise or unmix.", "cell": "Number 3 of 6. One cell's values scatter about the glass's.", "atoms_in_the_cell": {"B": 28, "C": 53, "Si": 19}, "structure": {"method": "A learned potential's quench, last relaxed in r²SCAN+rVV10 by our DFT code.", "cubic_cell_side_angstrom": 9.987, "positions_angstrom": {"B": [[6.6, 6.26, 2.28], [1.06, 9.61, 3.9], [8.37, 7.05, 0.94], [7.01, 1.42, 2.72], [9.32, 3.85, 6.38], [4.8, 0.99, 1.23], [3.55, 8.3, 4.65], [7.46, 1.94, 5.35], [5.79, 3.4, 8.89], [9.22, 5.88, 5.83], [9.44, 6.34, 2.21], [9.71, 9.9, 1.53], [1.7, 3.55, 7.88], [4.28, 5.57, 4.65], [6.69, 3.39, 6.54], [9.93, 0.24, 7.82], [1.08, 7.44, 5.25], [2.4, 0.55, 1.67], [9.57, 4.49, 3.57], [5.91, 9.63, 4.99], [9.81, 7.98, 6.5], [0.17, 7.35, 0.84], [2.31, 1.08, 8.38], [6.42, 3.89, 3.65], [7.07, 0.02, 0.55], [2.08, 7.65, 2.18], [7.68, 9.28, 6.55], [0.66, 1.6, 9.83]], "C": [[1.33, 1.17, 4.09], [9.53, 7.28, 5.16], [1.99, 8.56, 4.64], [4.43, 7.42, 8.86], [5.97, 5.7, 7.14], [6.66, 0.73, 5.88], [4.26, 7.02, 5.08], [3.75, 9.26, 7.69], [5.33, 7.15, 1.81], [6.69, 0.52, 7.35], [9.89, 9.03, 2.9], [0.92, 3.33, 6.52], [5.39, 2.85, 7.42], [0.92, 0.96, 1.24], [8.68, 9.89, 0.25], [8.13, 2.78, 6.57], [4.99, 8.45, 7.64], [4.52, 9.54, 4.19], [7.94, 7.0, 2.41], [6.51, 4.63, 2.22], [9.47, 4.77, 1.99], [4.64, 4.25, 9.56], [7.32, 3.46, 9.35], [7.58, 6.94, 9.55], [5.61, 4.72, 4.73], [0.61, 3.91, 2.55], [4.17, 6.17, 1.77], [3.55, 2.02, 5.71], [0.54, 7.65, 2.33], [5.99, 9.64, 9.52], [4.44, 2.4, 6.62], [9.36, 0.99, 9.14], [9.24, 5.38, 7.37], [6.15, 4.71, 6.01], [1.3, 7.46, 6.79], [2.93, 8.96, 1.63], [6.23, 0.46, 1.82], [2.83, 6.27, 2.01], [8.3, 2.23, 2.56], [3.58, 1.64, 2.12], [3.59, 0.22, 8.78], [6.06, 9.47, 8.07], [9.25, 4.65, 4.96], [4.67, 0.43, 9.76], [3.44, 3.23, 1.84], [6.97, 8.47, 5.31], [7.2, 2.5, 3.84], [1.38, 0.52, 7.23], [9.03, 9.0, 7.32], [2.94, 4.82, 4.44], [0.93, 7.43, 9.51], [1.87, 2.47, 9.05], [2.46, 4.99, 7.72]], "Si": [[1.6, 1.78, 5.85], [3.44, 1.15, 4.0], [7.94, 1.96, 8.23], [4.86, 4.46, 1.45], [7.92, 3.75, 1.35], [8.94, 8.31, 9.14], [7.62, 5.44, 8.33], [5.66, 7.35, 6.19], [2.24, 8.98, 6.6], [0.27, 2.07, 2.71], [4.78, 8.94, 2.39], [3.22, 3.19, 0.04], [8.43, 8.04, 3.91], [2.81, 8.28, 9.73], [2.02, 4.66, 5.92], [5.89, 7.68, 0.02], [0.91, 6.21, 8.03], [2.33, 4.55, 2.73], [4.28, 5.6, 8.24]]}}, "density": {"method": "It's an input.", "g_per_cm3": 2.45}, "pressure": {"method": "The static pressure at that density, in r²SCAN+rVV10 by our DFT code.", "known_error": "It was within 1.5 GPa of VASP's in 19 films. It depends on the quench, and isn't a prediction of a deposited film's stress.", "gpa": -8.2}, "thermal_conductivity": {"method": "Calculated by the harmonic theory of Allen and Feldman, in r²SCAN+rVV10 without spin, by our plane-wave PAW DFT code. That relaxed the cell's atoms again at its volume, to 0.003 eV/Å, and found its force constants by perturbation theory, at 500 eV and the k-point (¼, ¼, ¼). They were interpolated to 4×4×4 wavevectors. The long-ranged forces of the Born charges are left out in this cell, where the filled and empty levels at that k-point, which may be a defect's, lie within 0.5 eV, and the levels there are smeared by 0.05 eV. A mode's diffusivity sums its couplings to the others by the heat flux, and we gave that sum's delta function a Gaussian's standard deviation of 2 meV, which is four spacings of the lower half of the modes. The modes have Bose–Einstein statistics, and the structure is frozen at every temperature. Anharmonicity, the long free paths of sound waves, any electrons' heat and a film's interfaces are left out.", "known_error": "It failed its check, and can read far too low. For 17 films of silicon nitride, silicon and carbon at room temperature, it gave a median 0.7 of the measured value, and 0.4 to 1.0 for eight in ten. It told them apart no better than one constant does. Hydrogenated silicon came out at a third of the measured value, and a bulk diamond-like carbon at under a tenth. Three carbon films read 0.8 to 1.5 at room temperature, and 0.4 to 0.9 at 100 K.", "cautions": ["Some of these results are doubtful; see the notes after them."], "at_300_k_w_per_m_k": 1.34, "along_x_y_and_z_at_300_k_w_per_m_k": [1.51, 1.19, 1.32], "by_temperature_w_per_m_k": {"100 K": 0.477, "150 K": 0.781, "200 K": 1.02, "250 K": 1.2, "300 K": 1.34, "400 K": 1.52, "500 K": 1.62, "600 K": 1.68}, "notes_on_the_results": {"cautions": ["In this cell, halving or doubling the Gaussian changes the value at 100 K by 24%."]}}, "run_times": ["r²SCAN+rVV10 relaxation, perturbation theory and Allen–Feldman sums in our DFT code (100 atoms): 349 s on 16 vCPUs (AMD EPYC)."]}